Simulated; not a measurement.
{"step": "CH3N(CH3)CH2CHN(CH3)CH3* → CH3N(CH3)CHCHN(CH3)CH3* + H*", "face": "δ-Ni₂Si(100)", "about": "Part of a network of reactions for the thermal atomic layer deposition of Ni2Si on itself. The slab was cut from the crystal at rev-vdW-DF2's lattice (a = 5.016, b = 3.715, c = 7.040 Å), and is 6.9 Å thick, with its lowest 44% of atoms held and Ni outermost. In rev-vdW-DF2 it had the lowest surface energy, by only 1 to 3%, of 57 endings of 9 low-index faces that aren't polar, each in its smallest cell, at chemical potentials midway between those of the film's equilibria with its two neighbouring solids. In rev-vdW-DF2's tests of this slab with Cl, CO and an adatom, a finer k-mesh than the energies' moved an energy of adsorption by up to 0.007 eV (0.5%), a wider cell (where the site was the same) by 0.009 eV (0.7%), and more held layers by 0.07 eV (5.0%), where the percentages are of those energies' mean size. The film is taken to be this form of the crystal, though it may grow in another, or be amorphous.", "method": "Plane-wave PAW DFT in our DFT code. rev-vdW-DF2 made the structures and vibrations, from starts that learned potentials proposed, and r²SCAN+rVV10, optB88-vdW and RPBE are single points on those structures. optB88-vdW is close kin to rev-vdW-DF2, so their agreement shows little, and RPBE has no dispersion, so it binds large fragments too weakly. A star marks what is adsorbed. Each fragment is alone in its cell on a clean face, where a film that grows is crowded and rough. Energies are electronic, with no zero-point energy unless they say so. The slab is Ni48Si24, with its lowest 32 atoms held, in a cell of 1.05 nm² by 25 Å, with a dipole correction. Its k-mesh is 2×2 shifted for structures and 3×3 for energies, which are extrapolated from a Gaussian smearing of 0.2 eV. Each energy had a search for lower electronic states. rev-vdW-DF2's also tested for a magnet, and the other methods have spin only where it found one. Wavenumbers are with the slab held still, so by the reduced mass the stretch of a bond to one of its atoms is too low, by up to about half where that atom is much the lighter. Reactants and products are each at their lowest found, and apart, from runs that aren't among those timed here. Atoms count as bonded within 1.22 times the sum of their covalent radii plus 0.1 Å, and hollows of different stacking aren't told apart.", "search": "The learned potential PET-MAD began 18 scans and 40 guesses with the bonds half made, and refined the lowest, which it also tried at 24 other places. Another learned potential climbed from 32 copies of the lowest tops. DFT tried 3 of the lowest paths, and a lower one may exist. Moves between sites and conformers are taken to be faster than the step. One calculator jumped between all these structures, which is the likely cause of any warning on its trajectory's energy.", "known_errors": ["Against 15 barriers of small molecules on Ru, Rh, Ir and NiAl, derived from measurements (three are those of functionals that match molecular beams, one of them RPBE), the mean absolute error was 0.41 eV (46% of the mean size) in rev-vdW-DF2, 0.50 (55%) in r²SCAN+rVV10, 0.35 (39%) in optB88-vdW and 0.16 (18%) in RPBE. On average rev-vdW-DF2 put the 7 from the gas 0.56 eV (77%) too low, the 5 splittings on the surface 0.29 eV (31%) too low and the 3 recombinations 0.28 eV (22%) too high. In rev-vdW-DF2, 29 differences between them of over 0.2 eV (0.87 on average) were 58% off, and 86% had the right sign. So rev-vdW-DF2 missed our pass mark (0.2 eV and 25%, with differences under 50% off and 85% right in sign). RPBE met it. Trends between faces are barely tested. No measured case had a halogen, a precursor or a large ligand, or was on Mo or a silicide.", "A random 162 steps were searched again on PET-MAD alone, about three times as hard and from another seed. In rev-vdW-DF2 its top was over 0.1 eV lower (about 14% of a typical barrier) in 24, and that much higher in 11. Only 10 of the lower ones were converged saddles that lead to the products, and those were at most 0.5 eV lower.", "As a test of the program alone, VASP made r²SCAN+rVV10 single points on the same structures for 1099 steps of smaller fragments without spin. Its barriers differed from our DFT code's by a mean 0.004 eV (0.6% of their mean size), and by at most 0.03."], "outcome": "The top is a saddle that was converged on DFT's forces, with a negative curvature along its mode. DFT relaxations from its two sides gave the structures before and after it. Those could stop at 0.05 eV/Å, so either may be a shelf and no true minimum.", "top_above_the_reactants_eV": {"rev-vdW-DF2": 0.94, "r²SCAN+rVV10": 1.02, "optB88-vdW": 1.0, "RPBE": 0.9, "range": "0.12 eV, 12% of their mean size (0.08 eV without RPBE)"}, "reaction_energy_eV": {"rev-vdW-DF2": 0.19, "r²SCAN+rVV10": 0.25, "optB88-vdW": 0.23, "RPBE": 0.13, "range": "0.12 eV, 60% of their mean size (0.06 eV without RPBE)", "signs": "agree"}, "rates": {"about": "By transition-state theory, at kT/h over the highest in free energy of the top and the two sides, with no tunnelling, diffusion or count of equivalent paths. Where two fragments meet, a constant is per site, and is to be multiplied by both coverages. The adsorbate's atoms vibrate harmonically on a rigid slab, with imaginary modes and those under 50 cm⁻¹ raised to that, which understates the entropy of what is loosely bound.", "°C": [200, 300, 400], "forward": {"rev-vdW-DF2_zero_point_change_to_the_top_eV": -0.2, "rev-vdW-DF2_prefactor_over_the_top_at_300_°C_per_s": "2.8e+13", "log10_rate_constant_per_s": {"rev-vdW-DF2": [5.5, 7.0, 8.0], "r²SCAN+rVV10": [4.6, 6.2, 7.4], "optB88-vdW": [4.8, 6.4, 7.6], "RPBE": [5.9, 7.3, 8.3], "range": [1.3, 1.1, 0.9], "range_without_RPBE": [0.9, 0.8, 0.6]}}, "backward": {"rev-vdW-DF2_zero_point_change_to_the_top_eV": 0.0, "rev-vdW-DF2_prefactor_over_the_top_at_300_°C_per_s": "7.9e+12", "log10_rate_constant_per_s": {"rev-vdW-DF2": [4.9, 6.4, 7.4], "r²SCAN+rVV10": [4.7, 6.2, 7.2], "optB88-vdW": [4.8, 6.2, 7.2], "RPBE": [4.7, 6.1, 7.1], "range": [0.2, 0.3, 0.3], "range_without_RPBE": [0.2, 0.2, 0.2]}}}, "in_rev-vdW-DF2": {"apart": {"CH3N(CH3)CH2CHN(CH3)CH3*": "N to 1 Ni (×2); C to 1 Ni", "CH3N(CH3)CHCHN(CH3)CH3*": "N to 1 Ni; C to 1 Ni (×2)", "H*": "H to 2 Ni"}, "along_the_path": {"before": {"eV_against_the_top_on_the_structures_mesh": -0.92, "parting_C12–H13_Å": 1.1, "bonded": "N to 1 Ni (×2); C to 1 Ni"}, "top": {"eV_against_the_top_on_the_structures_mesh": 0.0, "parting_C12–H13_Å": 1.49, "bonded": "C to 1 Ni (×2); H to 1 Ni; N to 1 Ni"}, "after": {"eV_against_the_top_on_the_structures_mesh": -0.45, "parting_C12–H13_Å": 2.57, "bonded": "C to 1 Ni (×2); H to 2 Ni; N to 1 Ni"}}, "at_the_top": {"bonds_to_the_slab_Å": {"C10–Ni(s)": [2.06], "C12–Ni(s)": [2.08], "H13–Ni(s)": [1.61], "N15–Ni(s)": [2.12]}, "own_bonds_Å": {"C1–N5": 1.45, "N5–C6": 1.46, "N5–C10": 1.4, "C10–C12": 1.45, "C12–N15": 1.49, "N15–C16": 1.49, "N15–C20": 1.49}, "bader_charge_e": 0.02, "bader_charges_e": {"C1": 0.33, "N5": -1.01, "C6": 0.33, "C10": 0.29, "C12": 0.17, "N15": -0.9, "C16": 0.29, "C20": 0.28}, "work_function_eV": {"clean": 4.95, "with_it": 3.44}, "d_band_centre_of_the_bonded_atoms_when_clean_eV": -1.34, "largest_move_of_a_slab_atom_Å": 0.49, "wavenumbers_cm-1": "895i 52 67 88 111 133 169 187 205 208 227 242 280 319 322 349 375 447 473 504 530 591 722 825 859 905 940 991 1033 1047 1069 1077 1081 1112 1131 1148 1175 1192 1208 1299 1311 1379 1380 1388 1408 1411 1420 1421 1426 1431 1436 1441 1448 1463 1577 2681 2868 2871 2890 2948 2970 2977 2987 3009 3020 3035 3038 3051 3065", "structure_Å": "C1 0.00 0.00 2.91; H2 0.23 -0.60 3.80; H3 0.40 1.01 3.05; H4 0.52 -0.45 2.03; N5 -1.44 0.02 2.71; C6 -2.00 -1.32 2.59; H7 -1.73 -1.91 3.48; H8 -1.62 -1.84 1.69; H9 -3.10 -1.26 2.51; C10 -2.02 1.00 1.91; H11 -3.09 0.82 1.74; C12 -1.59 2.38 1.96; H13 -0.60 2.81 0.92; H14 -0.85 2.58 2.75; N15 -2.62 3.47 1.94; C16 -3.71 3.18 2.90; H17 -3.30 2.98 3.91; H18 -4.30 2.31 2.57; H19 -4.38 4.05 2.94; C20 -1.94 4.71 2.39; H21 -1.10 4.95 1.71; H22 -2.66 5.54 2.36; H23 -1.56 4.59 3.42; Ni(s) -1.10 1.50 0.14; Ni(s) -3.52 3.88 0.07"}}, "run_times": ["a search for a fragment's poses with the learned potential PET-MAD (95 atoms): 1,376 s on 16 vCPUs (Intel Xeon).", "a search for a step's saddles with the learned potential PET-MAD (95 atoms): 1,060 s on 16 vCPUs (AMD EPYC).", "rev-vdW-DF2 search for a saddle and its ends in our DFT code, with the learned potential PET-MAD choosing the steps, 2 runs (95 atoms): 579 to 1,547 s each on 16 vCPUs (AMD EPYC).", "rev-vdW-DF2 relaxation of a slab in our DFT code (72 atoms): 23 s on 16 vCPUs (AMD EPYC).", "rev-vdW-DF2 single point on a slab in our DFT code, with a search for lower electronic states, 3 runs (72 to 95 atoms): 17 to 800 s each on 16 vCPUs (AMD EPYC, Intel Xeon).", "r²SCAN+rVV10 single point on a slab in our DFT code, with a search for lower electronic states, 2 runs (72 to 95 atoms): 100 to 139 s each on 16 vCPUs (AMD EPYC).", "optB88-vdW single point on a slab in our DFT code, with a search for lower electronic states, 2 runs (72 to 95 atoms): 37 to 60 s each on 16 vCPUs (AMD EPYC).", "RPBE single point on a slab in our DFT code, with a search for lower electronic states, 2 runs (72 to 95 atoms): 30 to 51 s each on 16 vCPUs (AMD EPYC).", "searches for saddles and their ends with a learned potential, and not DFT (95 atoms): 25 s on one shared H100.", "rev-vdW-DF2 force constants of an adsorbate by finite differences in our DFT code, 4 runs (95 atoms): 408 to 1,293 s each on 16 vCPUs (AMD EPYC, Intel Xeon)."]}